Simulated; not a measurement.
{"formula": "Tl4ICl3", "space_group": "Cmmm", "property": "refractive index and optical absorption", "method": {"name": "r²SCAN+rVV10 by independent particles, moved to HSE06's gap, without excitons, local fields, phonons or spin–orbit coupling", "program": "dft", "known_error": "In our tests on 54 crystals with direct gaps over 1.2 eV, it missed the refractive index measured below the gap by 3% on average, while Abbe numbers were about a quarter too high, and absorption near the edge was often only half the measured."}, "notes": ["If p, d or f levels of Tl and I form a band edge, spin–orbit coupling mixes them, which can brighten a weak or forbidden transition, though not one that parity forbids, and can shrink the spread between polarisations.", "The onsets share the error of HSE06's gap. In our tests on ten halides of Tl or Pb, HSE06 without spin–orbit coupling missed the measured gap by 0.3 eV on average, either way.", "In our tests on five halides of Tl or Pb, HSE06's gap with the coupling was 0.4 to 1.0 eV narrower than the measured one.", "The remaining notes are on the crystal's structure and ground state.", "Without spin–orbit coupling, the gap in r²SCAN+rVV10 of a halide of Tl or Pb is typically about 10% too narrow.", "With spin–orbit coupling a gap in r²SCAN+rVV10 is usually too narrow, so it needn't be nearer the real one than the gap without."], "caution": "Some of these results are doubtful; see the notes after them.", "values": {"refractive_index_at_long_wavelengths": 2.18, "electronic_permittivity": 4.76, "refractive_index_at_589_nm": 2.31, "refractive_index_at_589_nm_by_polarisation": {"along a": 2.31, "along b": 2.3, "along c": 2.31}, "birefringence_at_long_wavelengths": 0.006, "birefringence_at_589_nm": 0.01, "abbe_number": null, "onset_of_direct_absorption_at_1_per_μm_eV": 2.93, "onset_above_band_gap_eV": 0.35, "onset_of_direct_absorption_at_10_per_μm_eV": 3.82, "direct_absorption_at_589_nm_per_μm": 0, "efficiency_of_an_ideal_solar_cell_0.5_μm_thick_by_direct_absorption_percent": 5.5}, "structure": {"cell": {"a": 9.13, "b": 13.045, "c": 4.651}, "sites": [["Tl", "4g", 0.229, 0, 0], ["Tl", "4j", 0, 0.2402, 0.5], ["I", "2c", 0.5, 0, 0.5], ["Cl", "2d", 0, 0, 0.5], ["Cl", "4e", 0.25, 0.25, 0]], "relaxed_in": "r²SCAN+rVV10", "starting_structure": "a calculated one from the Alexandria database"}, "ground_state": {"method": "r²SCAN+rVV10", "program": "dft", "energy_above_hull_meV_per_atom": 50, "magnetic_order": "none"}, "notes_on_the_results": {"notes": ["Every transition is moved up by 0.45 eV, which makes the least direct gap 2.58 eV, as in HSE06. That is also its band gap.", "The transition across r²SCAN+rVV10's least direct gap, at Γ, is weak: its Kane energy 2|p|²/m is 0.16 eV, as a mean over polarisations (0.00 along a, 0.48 along b and 0.00 along c). The first transition at that point whose mean Kane energy is 1 eV or more lies 0.32 eV higher.", "Direct absorption that is under 1 per μm, but can still matter in a thick piece, begins at the least direct gap of 2.58 eV.", "Some polarisation reaches 1 per μm at 2.90 eV, and at 3.08 eV all of them do, a spread of 0.17 eV. By axis, it is first reached at 2.90 eV along a, 3.08 eV along b and 3.00 eV along c.", "Up to 10 eV, the mean ε₂, smoothed by 0.1 eV, has peaks of 9.7 at 5.5 eV and 3.1 at 8.9 eV.", "The mean index rises by 0.1119 from 656 to 486 nm, for an Abbe number of 11.7, which doesn't count, since the crystal absorbs at or near those wavelengths.", "Sunlight (AM1.5G) offers 5.3 mA/cm² above the band gap of 2.58 eV, of which a film 500 nm thick on a mirror, with no reflection at its front, absorbs 2.7. With only the radiative loss of a perfect absorber with that gap, a film's efficiency would be 5.5%.", "Spin–orbit coupling, which is left out, narrows the least direct gap by 0.29 eV, and may move the onsets by as much."]}, "run_times": {"this_property": ["HSE06 single point with band energies (8 atoms, 45 k-points, bands at 3 k-points): 17 s on 16 vCPUs (Intel Xeon).", "r²SCAN+rVV10 single point with independent-particle optics (8 atoms, 54 k-points, 93 bands, k·p interpolation between the k-points): 49 s on 4 vCPUs (Intel Xeon).", "r²SCAN+rVV10 single point with independent-particle optics (8 atoms, 54 k-points, 1 k-point for the optics, 17 empty bands): 42 s on 4 vCPUs (Intel Xeon).", "Together these used 11 vCPU-minutes."]}}